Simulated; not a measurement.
{"formula": "BN", "crystal": "cubic BN", "space_group": "F-43m", "property": "how much a point defect lowers the lattice thermal conductivity", "of": {"defect": "Na on B's site", "site": "4a (0, 0, 0)", "charge": 1, "unpaired_electrons": 3, "guest's_distance_from_that_site_in_r²SCAN_Å": 0.04, "masses_amu": {"Na": 23.0, "B": 10.8}, "1e20_per_cm3_as_percent_of_the_atoms": 0.059}, "series": ["Defects on B's site in cubic BN, at a charge of +1, as scatterers of heat", "Na on B's site in cubic BN, at each charge, as a scatterer of heat", "Na on B's site in different crystals, at a charge of +1, as a scatterer of heat"], "method": {"programs": "VASP 6.6.1 for the forces, phono3py 4.13 for three-phonon scattering and the Boltzmann equation, FourPhonon 1.3 for four-phonon scattering, and our own scripts for the sum over the three lowest branches, isotope scattering (by Tamura's formula), relaxations, force constants and T-matrix", "steps": ["The defect's spin and starting structure were taken from a separate search of ours in VASP, among several structures.", "It was relaxed in r²SCAN in supercells of 64 and 216 sites, and from r²SCAN's structure in HSE06 and in PBEsol in 64, each at that method's own lattice constants, in a uniform background charge, with its spin held. Since one k-point can distort a defect in the small supercell, r²SCAN relaxed it there with 4 symmetric ones, and the force that one alone then leaves was taken out of the other two methods' relaxations. Its distances and stretching constants are given for the large supercell in r²SCAN, and for the small one in the other two. ", "In each of those, force constants were calculated for the guest and its first neighbours, and for any far-moved or spin-bearing atoms and their neighbours, by moves of ±0.02 Å, with symmetry used for equivalent atoms. In r²SCAN's small supercell that was done for the nearest 17 atoms, out to about the second neighbours, and every method takes the outer ones' part from there. HSE06 and PBEsol take the change from the small supercell to the large one from r²SCAN. Further out, to about 7 Å, the change in the force constants comes from the defect's strain and the pure crystal's third-order constants.", "Each phonon's rate of scattering is the T-matrix's, which holds to all orders for one defect in an endless crystal (after Mingo and others, 2010). It's averaged over the defect's orientations, multiplied by the concentration, and added to the phonon's other rates. A rate that is given for a frequency is a weighted mean over the phonons within about 12% of it, each scaled to it as the fourth power (or within about 20% and as the square, for the pure crystal's). So near a sharp resonance it can be far from the rate at that very frequency. Mass and bonds interfere, so their separate parts don't add up to the whole. A resonance here is a frequency at which one scattering channel's phase shift rises through an odd multiple of π/2, where that channel scatters as strongly as it can. It may be sharp or very broad, and is counted only if the shift goes on by at least 0.1π before it falls back. The shifts are found with the crystal's spectrum smoothed over about 0.2% of its highest frequency, so a resonance that needs a sharper feature of that spectrum, such as a flat band's edge, isn't counted. In 200 tests on coarser grids of frequencies and wavevectors, 96% gave the same result within 3%. In the others the lowest resonance moved by up to 60%, or was found on only one grid.", "The pure crystal was relaxed in each method, at 0 K and with no thermal expansion. HSE06's was relaxed in r²SCAN with the hybrid's change in the forces and stress added, as found in a supercell of 64 atoms.", "Its harmonic force constants come from moving each atom by ±0.02 Å, in r²SCAN in a supercell of 216 atoms. HSE06's and PBEsol's are those, plus the method's own difference from r²SCAN in 64 atoms. Each supercell has one k-point, away from Γ, and a cutoff of 420 eV. The dipoles' long-range part has VASP's Born charges in PBEsol, and the electronic permittivity in r²SCAN from our DFT code. It's multiplied by 0.97 in HSE06 and 0.83 in PBEsol, as fitted to their distant force constants.", "Its third- and fourth-order constants were fitted to the forces in small, randomly shaken supercells, in r²SCAN and in PBEsol. HSE06 has no fit of its own. It takes r²SCAN's, with the third order multiplied by 1.06, the ratio of the two methods' cubic forces in one shaken supercell.", "The conductivity is the lattice's alone, with three-phonon, four-phonon and natural isotope scattering, and is a mean over directions unless one is named. Relaxation times were summed over a mesh of 29,791 wavevectors, except in the three lowest branches, which our own script summed over 6,000 distinct ones that crowd towards Γ. There the three- and four-phonon rates are interpolated, with the three-phonon ones near Γ calculated on meshes two and four times as fine. For longer waves than were calculated, both are taken to fall as the square of the frequency. What the full solution of the Boltzmann equation adds to the relaxation times' result was taken from a mesh of 9,261 wavevectors, and the tunnelling between branches was added."], "known_error": "This method missed our pass mark against measurements at 300 K. For 11 impurities that give few free carriers, r²SCAN's added thermal resistivity is typically off by a factor of 1.6, either way, where the mark was 1.5. The worst three are off by 2.5 to 3, and the conductivity itself typically by 22%. Of 21 pairs of their samples that differ clearly, 15 are in the right order. A twelfth impurity gave no result. It's much worse for dopants that give free carriers. For five in Si, 3C-SiC and GaN, the measured added resistivity is typically four times r²SCAN's, and can be far more, probably because the carriers' own scattering is left out. So these values aren't those of a crystal with that many free carriers. The change in the force constants is cut off beyond the nearest atoms, in every method alike. Against r²SCAN's own forces for a frozen sound wave, on ten dopants, that put the bonds' part of the scattering off by about 10% in the middle of the acoustic band, and by a typical factor of 1.5 (2.7 at worst) at the lowest frequencies tested, either way. Against published calculations of 12 defects, r²SCAN's added resistivity is within 40% for nine. For three shallow dopants it's about two to four times smaller than theirs, which we haven't explained."}, "results": {"r²SCAN": {"mean_conductivity_at_300_K_without_free_carriers_W_per_m_K": {"pure": 788, "1e17 per cm³": 785, "1e18 per cm³": 759, "1e19 per cm³": 629, "1e20 per cm³": 314, "1e21 per cm³": 87.5}, "defects_per_cm3_that_lower_it_by": {"a tenth": 3.6e+18, "half": 5.8e+19}, "with_1e20_defects_per_cm3": {"fall_at_300_K_percent": 60, "added_thermal_resistivity_at_300_K_m_K_per_kW": 1.9, "conductivity_at_300_K_with_part_of_the_scattering_W_per_m_K": {"the change of mass alone": 572, "the change of the bonds alone": 311}, "other_conductivities_W_per_m_K": {"at 200 K": {"pure": 1530, "with_defects": 418}, "at 400 K": {"pure": 588, "with_defects": 282}, "at 600 K": {"pure": 414, "with_defects": 239}, "with boundaries that limit free paths to 20 nm, at 300 K": {"pure": 67.5, "with_defects": 54.8}, "with boundaries that limit free paths to 100 nm, at 300 K": {"pure": 216, "with_defects": 131}, "with boundaries that limit free paths to 1000 nm, at 300 K": {"pure": 535, "with_defects": 224}}, "below_which_half_of_the_heat_is_carried_by_relaxation_times_at_300_K": {"frequency_THz": {"pure": 11}, "free_path_nm": {"pure": 270}}, "mean_scattering_rates_of_phonons_at_300_K_per_ns": {"3 THz": {"by_the_defects": 2.4, "by_their_mass_alone": 0.022, "by_their_bonds_alone": 1.8, "in_the_pure_crystal": 5.4}, "4 THz": {"by_the_defects": 18, "by_their_mass_alone": 0.074, "by_their_bonds_alone": 8.2, "in_the_pure_crystal": 9.0}, "6 THz": {"by_the_defects": 480, "by_their_mass_alone": 0.45, "by_their_bonds_alone": 380, "in_the_pure_crystal": 19}, "8 THz": {"by_the_defects": 55, "by_their_mass_alone": 1.9, "by_their_bonds_alone": 250, "in_the_pure_crystal": 27}, "12 THz": {"by_the_defects": 77, "by_their_mass_alone": 23, "by_their_bonds_alone": 88, "in_the_pure_crystal": 39}, "16 THz": {"by_the_defects": 130, "by_their_mass_alone": 63, "by_their_bonds_alone": 130, "in_the_pure_crystal": 69}}}, "lowest_resonance": {"frequency_THz": 5.2}, "the_guest's_neighbours": [{"to": "3 N", "distance_Å": 1.91, "stretching_constant_eV_per_Å2": 15.1}, {"to": "1 N", "distance_Å": 1.92, "stretching_constant_eV_per_Å2": 14.9}], "B's_neighbours_in_the_pure_crystal": [{"to": "4 N", "distance_Å": 1.56, "stretching_constant_eV_per_Å2": 9.3}], "principal_stiffnesses_against_moving_that_atom_alone_eV_per_Å2": {"Na": [17.2, 17.2, 18.7], "B in the pure crystal": [33.1, 33.1, 33.1]}}, "HSE06": {"mean_conductivity_at_300_K_without_free_carriers_W_per_m_K": {"pure": 879, "1e17 per cm³": 874, "1e18 per cm³": 843, "1e19 per cm³": 695, "1e20 per cm³": 339, "1e21 per cm³": 92.1}, "defects_per_cm3_that_lower_it_by": {"a tenth": 3.3e+18, "half": 5.5e+19}, "with_1e20_defects_per_cm3": {"fall_at_300_K_percent": 61, "added_thermal_resistivity_at_300_K_m_K_per_kW": 1.8, "conductivity_at_300_K_with_part_of_the_scattering_W_per_m_K": {"the change of mass alone": 640, "the change of the bonds alone": 334}, "other_conductivities_W_per_m_K": {"at 200 K": {"pure": 1720, "with_defects": 442}, "at 400 K": {"pure": 651, "with_defects": 305}, "at 600 K": {"pure": 460, "with_defects": 261}, "with boundaries that limit free paths to 20 nm, at 300 K": {"pure": 69.4, "with_defects": 56.5}, "with boundaries that limit free paths to 100 nm, at 300 K": {"pure": 226, "with_defects": 137}, "with boundaries that limit free paths to 1000 nm, at 300 K": {"pure": 579, "with_defects": 239}}, "below_which_half_of_the_heat_is_carried_by_relaxation_times_at_300_K": {"frequency_THz": {"pure": 11}, "free_path_nm": {"pure": 310}}, "mean_scattering_rates_of_phonons_at_300_K_per_ns": {"3 THz": {"by_the_defects": 3.2, "by_their_mass_alone": 0.021, "by_their_bonds_alone": 2.2, "in_the_pure_crystal": 4.7}, "4 THz": {"by_their_mass_alone": 0.07, "by_their_bonds_alone": 12, "in_the_pure_crystal": 8.4}, "6 THz": {"by_the_defects": 250, "by_their_mass_alone": 0.42, "by_their_bonds_alone": 720, "in_the_pure_crystal": 16}, "8 THz": {"by_the_defects": 42, "by_their_mass_alone": 1.7, "by_their_bonds_alone": 140, "in_the_pure_crystal": 23}, "12 THz": {"by_the_defects": 74, "by_their_mass_alone": 21, "by_their_bonds_alone": 81}, "16 THz": {"by_the_defects": 130, "by_their_mass_alone": 61, "by_their_bonds_alone": 130, "in_the_pure_crystal": 65}}}, "lowest_resonance": {"frequency_THz": 4.9}, "the_guest's_neighbours": [{"to": "3 N", "distance_Å": 1.9, "stretching_constant_eV_per_Å2": 16.2}, {"to": "1 N", "distance_Å": 1.9, "stretching_constant_eV_per_Å2": 14.7}], "B's_neighbours_in_the_pure_crystal": [{"to": "4 N", "distance_Å": 1.56, "stretching_constant_eV_per_Å2": 10.5}], "principal_stiffnesses_against_moving_that_atom_alone_eV_per_Å2": {"Na": [16.8, 17.4, 18.4], "B in the pure crystal": [34.8, 34.8, 34.8]}}, "PBEsol": {"mean_conductivity_at_300_K_without_free_carriers_W_per_m_K": {"pure": 844, "1e17 per cm³": 840, "1e18 per cm³": 809, "1e19 per cm³": 656, "1e20 per cm³": 320, "1e21 per cm³": 92.2}, "defects_per_cm3_that_lower_it_by": {"a tenth": 3e+18, "half": 5.2e+19}, "with_1e20_defects_per_cm3": {"fall_at_300_K_percent": 62, "added_thermal_resistivity_at_300_K_m_K_per_kW": 1.9, "conductivity_at_300_K_with_part_of_the_scattering_W_per_m_K": {"the change of mass alone": 615, "the change of the bonds alone": 316}, "other_conductivities_W_per_m_K": {"at 200 K": {"pure": 1640, "with_defects": 434}, "at 400 K": {"pure": 626, "with_defects": 288}, "at 600 K": {"pure": 436, "with_defects": 245}, "with boundaries that limit free paths to 20 nm, at 300 K": {"pure": 69.5, "with_defects": 56.2}, "with boundaries that limit free paths to 100 nm, at 300 K": {"pure": 225, "with_defects": 134}, "with boundaries that limit free paths to 1000 nm, at 300 K": {"pure": 566, "with_defects": 224}}, "below_which_half_of_the_heat_is_carried_by_relaxation_times_at_300_K": {"frequency_THz": {"pure": 11}, "free_path_nm": {"pure": 290}}, "mean_scattering_rates_of_phonons_at_300_K_per_ns": {"3 THz": {"by_the_defects": 2.3, "by_their_mass_alone": 0.023, "by_their_bonds_alone": 1.6, "in_the_pure_crystal": 5.2}, "4 THz": {"by_the_defects": 23, "by_their_mass_alone": 0.078, "by_their_bonds_alone": 8.2, "in_the_pure_crystal": 9.2}, "6 THz": {"by_the_defects": 470, "by_their_mass_alone": 0.48, "by_their_bonds_alone": 350, "in_the_pure_crystal": 17}, "8 THz": {"by_the_defects": 72, "by_their_mass_alone": 2.0, "by_their_bonds_alone": 390, "in_the_pure_crystal": 23}, "12 THz": {"by_the_defects": 81, "by_their_mass_alone": 25, "by_their_bonds_alone": 95, "in_the_pure_crystal": 37}, "16 THz": {"by_the_defects": 130, "by_their_mass_alone": 56, "by_their_bonds_alone": 130, "in_the_pure_crystal": 69}}}, "lowest_resonance": {"frequency_THz": 4.9}, "the_guest's_neighbours": [{"to": "3 N", "distance_Å": 1.9, "stretching_constant_eV_per_Å2": 15.2}, {"to": "1 N", "distance_Å": 1.91, "stretching_constant_eV_per_Å2": 13.8}], "B's_neighbours_in_the_pure_crystal": [{"to": "4 N", "distance_Å": 1.56, "stretching_constant_eV_per_Å2": 10.0}], "principal_stiffnesses_against_moving_that_atom_alone_eV_per_Å2": {"Na": [16.6, 17.2, 17.6], "B in the pure crystal": [33.0, 33.0, 33.0]}}}, "structure": {"host": {"cell_in_Å": {"r²SCAN": {"a": 3.613}, "HSE06": {"a": 3.597}, "PBEsol": {"a": 3.607}}, "sites_in_r²SCAN": [["B", "4a", 0.0, 0.0, 0.0], ["N", "4c", 0.25, 0.25, 0.25]], "starting_structure": "a measured one from the Crystallography Open Database"}, "the_guest's_place_in_r²SCAN_as_fractions_of_the_cell": [0.995, 0.995, 0.006], "nearby_atoms_in_r²SCAN_in_Å_from_the_guest_with_x_along_a_and_y_in_the_plane_of_a_and_b": [["Na", 0.0, 0.0, 0.0], ["N", -1.1, -1.1, 1.09], ["N", 1.12, 1.12, 1.07], ["N", -1.08, 1.12, -1.12], ["N", 1.12, -1.08, -1.12], ["B", -1.83, -1.83, -0.02], ["B", 0.01, -1.83, 1.83], ["B", -1.83, 0.01, 1.83], ["B", 1.86, 0.03, 1.82], ["B", 1.86, -1.82, -0.03], ["B", -1.82, 1.86, -0.03], ["B", 0.03, 1.86, 1.82], ["B", -1.82, 0.03, -1.87], ["B", 0.03, -1.82, -1.87], ["B", 1.86, 1.86, -0.01], ["B", 0.01, 1.86, -1.86], ["B", 1.86, 0.01, -1.86]]}, "notes": {"on all the methods": ["These values are for this defect alone, spread at random, with no clusters or precipitates. The higher concentrations may be far more than the crystal can dissolve.", "A charged defect comes with free carriers or with other defects that balance its charge, and their own scattering is left out, as is any heat that carriers conduct. For a shallow dopant, the free carriers can scatter more than the dopant does.", "The charge's pull on the ions is included only within the supercell. In 16 tests in r²SCAN, carrying it on to 11 Å by Coulomb's law typically raised the added resistivity by about 10% (from −4 to +21%), so it's probably a little low here, unless other charges screen that pull. The rates at the lowest frequencies typically rose by half, and at most nearly threefold, while some others fell. In 56 more tests it moved the lowest resonance by over 10% in about a tenth, and at most by a factor of two.", "Scattering by the defect's spin, or by its hopping between equivalent distortions, is left out.", "In r²SCAN the defect has less symmetry in the small supercell than in the large one. So where HSE06 and PBEsol split neighbours or stiffnesses that are alike in r²SCAN, that's probably their small supercell's doing.", "Spin–orbit coupling is left out.", "In r²SCAN, the added resistivity at 1e20 per cm³ changes by 1.7% without the finest mesh of wavevectors, by relaxation times, and by 5.1% if the second neighbours' own force constants come from the strain alone.", "In the small supercell, one k-point leaves a force of up to 0.56 eV/Å in r²SCAN on the structure that was relaxed with several. So the defect feels its periodic images strongly there, and the other methods' differences from r²SCAN are less sure.", "The pure crystal's own force constants and scattering rates were calculated once beforehand, in 86 core-hours, which the runs below leave out.", "VASP prints its BRMIX warning once in a charged cell's first, rough run, since that starts from neutral atoms' density. That one is harmless."]}, "run_times": ["r²SCAN relaxation in VASP, 3 runs (64 to 216 atoms): 699 to 1,700 s each on 32 vCPUs (AMD EPYC).", "r²SCAN relaxation in VASP (64 atoms): 215 s on 16 vCPUs (AMD EPYC).", "r²SCAN force constants in VASP (64 atoms): 3,406 s on 16 vCPUs (Intel Xeon).", "the change in the force constants, and the supercell's stability, 4 runs: 1 to 3 s each on 4 vCPUs (AMD EPYC).", "r²SCAN force constants in VASP, 4 runs (216 atoms): 1,500 to 2,417 s each on 32 vCPUs (AMD EPYC, Intel Xeon).", "the T-matrix, and the Boltzmann equation in phono3py, 3 runs: 295 to 478 s each on 16 vCPUs (AMD EPYC, Intel Xeon).", "the scattering's phase shifts, for any resonances, 3 runs: 85 to 114 s each on 16 vCPUs (AMD EPYC, Intel Xeon).", "HSE06 relaxation in VASP (64 atoms): 287 s on 16 vCPUs (Intel Xeon).", "HSE06 single point, with the orbitals' phases, in VASP (64 atoms): 167 s on 16 vCPUs (Intel Xeon).", "HSE06 force constants in VASP (64 atoms): 1,654 s on 16 vCPUs (AMD EPYC).", "PBEsol relaxation in VASP (64 atoms): 117 s on 16 vCPUs (AMD EPYC).", "PBEsol force constants in VASP (64 atoms): 248 s on 16 vCPUs (AMD EPYC)."]}